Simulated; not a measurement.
{"formula": "Cs4K2BiP", "space_group": "P-6m2", "property": "refractive index and optical absorption", "method": {"name": "r²SCAN+rVV10 by independent particles, moved to HSE06's gap, without excitons, local fields, phonons or spin–orbit coupling", "program": "dft", "known_error": "In our test on PbTe, whose gap spin–orbit coupling nearly closes, this method falsely made it a solar cell of 28% efficiency."}, "notes": ["If p, d or f levels of Bi form a band edge, spin–orbit coupling mixes them, which can brighten a weak or forbidden transition, though not one that parity forbids, and can shrink the spread between polarisations.", "The onsets share the error of HSE06's gap. In our tests on 56 compounds of Tl, Pb or Bi, HSE06 without spin–orbit coupling missed the measured gap by 0.5 eV on average, and was usually too wide.", "The remaining notes are on the crystal's structure and ground state.", "The ground state's two gaps alone don't show whether spin–orbit coupling has inverted the bands.", "Without spin–orbit coupling, the gap in r²SCAN+rVV10 of a compound of Pb, Bi or Po can be far wider than the real one, as it is in PbTe and Bi₂Te₃.", "With spin–orbit coupling a gap in r²SCAN+rVV10 is usually too narrow, unless the bands are inverted, so it needn't be nearer the real one than the gap without."], "caution": "Some of these results are doubtful; see the notes after them.", "values": {"refractive_index_at_long_wavelengths": 2.68, "electronic_permittivity": 7.16, "refractive_index_at_589_nm": 1.49, "refractive_index_at_589_nm_by_polarisation": {"across c": 0.92, "along c": 2.65}, "birefringence_at_long_wavelengths": 0.081, "birefringence_at_589_nm": 1.73, "abbe_number": null, "onset_of_direct_absorption_at_1_per_μm_eV": 0.95, "onset_above_band_gap_eV": 0.38, "onset_of_direct_absorption_at_10_per_μm_eV": 1.62, "direct_absorption_at_589_nm_per_μm": 33, "efficiency_of_an_ideal_solar_cell_0.5_μm_thick_by_direct_absorption_percent": 13.5}, "structure": {"cell": {"a": 6.042, "c": 11.669}, "sites": [["Cs", "2g", 0, 0, 0.3417], ["Cs", "2h", "1/3", "2/3", 0.1767], ["K", "1e", "2/3", "1/3", 0], ["K", "1f", "2/3", "1/3", 0.5], ["Bi", "1a", 0, 0, 0], ["P", "1d", "1/3", "2/3", 0.5]], "relaxed_in": "r²SCAN+rVV10", "starting_structure": "a calculated one from the Open Quantum Materials Database"}, "ground_state": {"method": "r²SCAN+rVV10", "program": "dft", "energy_above_hull_meV_per_atom": 25, "magnetic_order": "none"}, "notes_on_the_results": {"notes": ["Spin–orbit coupling takes much of HSE06's least direct gap, so this spectrum, which lacks it, may be far from the real one.", "Every transition is moved up by 0.24 eV, which makes the least direct gap 0.74 eV, as in HSE06. The band gap in HSE06 is 0.57 eV, and without phonons nothing is absorbed between the two.", "The transition across r²SCAN+rVV10's least direct gap, at Γ, is weak: its Kane energy 2|p|²/m is 0.02 eV, as a mean over polarisations (0.03 across c and 0.00 along c). That is summed over the 2 transitions within about 0.03 eV of the lowest. The first transition at that point whose mean Kane energy is 1 eV or more lies 0.35 eV higher.", "Some polarisation reaches 1 per μm at 0.83 eV, and at 1.10 eV all of them do, a spread of 0.26 eV. By axis, it is first reached at 1.10 eV across c and 0.83 eV along c.", "Up to 8 eV, the mean ε₂, smoothed by 0.1 eV, has peaks of 10 at 1.9 eV, 8.7 at 3.7 eV and 2.4 at 6.1 eV.", "Light of 589 nm lies above the direct gap, so the index there is the real part of a complex one, which we haven't tested and which can change fast with the wavelength. The mean index doesn't rise from 656 nm to 486, where it is 3.09 and 1.62, so it has no Abbe number.", "The mean indices, the absorption, its onsets and the efficiency are from n and k averaged over the three principal polarisations, whose permittivities are the eigenvalues of the complex tensor. The electronic permittivity is the mean of those eigenvalues in the static limit, and so needn't be the mean index squared. At 589 nm the three polarisations have indices of 0.92, 0.92 and 2.65, and coefficients 4πk/λ of 26, 26 and 46 per μm. Where the polarisations differ much, a real film or powder can be far from their mean, depending on its grains' size and orientation. Strong transitions at lower photon energies push at least one polarisation's ε₁ near or below zero there. Local fields and those transitions' lifetimes would move and weaken that resonance, so the values at this wavelength are only rough.", "Sunlight (AM1.5G) offers 63.8 mA/cm² above the band gap of 0.57 eV, of which a film 500 nm thick on a mirror, with no reflection at its front, absorbs 49.3 by direct transitions. With only the radiative loss of a perfect absorber with that gap, a film's efficiency would be 13.5%.", "Spin–orbit coupling, which is left out, narrows the least direct gap by 0.37 eV, and may move the onsets by as much. A solar cell's efficiency could be far from this one.", "Spin–orbit coupling may invert these bands, which would make this spectrum's edge false."]}, "run_times": {"this_property": ["HSE06 single point with band energies (8 atoms, 75 k-points, bands at 5 k-points): 99 s on 16 vCPUs (Intel Xeon).", "r²SCAN+rVV10 single point with independent-particle optics (8 atoms, 108 k-points, 98 bands, k·p interpolation between the k-points): 56 s on 4 vCPUs (Intel Xeon).", "r²SCAN+rVV10 single point with independent-particle optics (8 atoms, 108 k-points, 1 k-point for the optics, 13 empty bands): 31 s on 4 vCPUs (Intel Xeon).", "Together these used 32 vCPU-minutes."]}}